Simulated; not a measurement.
{"formula": "MnAl12", "space_group": "Im-3", "property": "dilute substitutional solute", "of": {"solute": "Sn"}, "method": {"name": "r²SCAN supercell, relaxed in a fixed cell and corrected for its strain", "program": "dft", "known_error": "In pure non-magnetic metals, plain r²SCAN missed 22 measured heats of solution by 0.13 eV on average and up to 0.5, 32 changes of volume by 0.6 Å³ and up to 3.8, with transition metals' the worst, and 18 bindings with a vacancy by 0.07 eV and up to 0.2, and all three heats at saturation were 0.3 to 0.7 eV too high; no compound was checked; no magnet was checked in this functional."}, "notes": ["One atom of Sn took the place of one of Al or Mn in an antiferromagnetic supercell of 52 atoms that repeats every 10.5 Å, and the atoms were relaxed in the fixed cell. Each of two unlike sites was calculated.", "The remaining notes are on the crystal's structure and ground state.", "r²SCAN can give a metal moments that are too large, or that the real one lacks, and can choose the wrong order."], "values": {"replaces": "Al", "heat_of_solution_from_its_element_eV": 0.78, "chemical_potential_of_the_replaced_atom_for_that_heat_from_its_element_eV": 0.0, "heat_of_solution_at_saturation_eV": 0.78, "change_of_volume_Å3_per_solute_atom": 9.8}, "structure": {"cell": {"a": 7.457}, "sites": [["Mn", "2a", 0, 0, 0], ["Al", "24g", 0, 0.1868, 0.3042]], "relaxed_in": "r²SCAN", "starting_structure": "a calculated one from the Materials Project"}, "ground_state": {"method": "r²SCAN", "program": "dft", "energy_above_hull_meV_per_atom": 3, "magnetic_order": "antiferromagnetic"}, "notes_on_the_results": {"notes": ["Its heat of solution on Al is 0.78 eV, counted from grey Sn (space group Fd-3m). That is for the growth of the host that favours the solute most, with a chemical potential, counted from the element at 0 K, of 0.00 eV for Al, in equilibrium with elemental Al. The heat would be 3.06 eV on Mn, in the growth that favours each. None of the compounds of Sn that were calculated would form first in that growth, so the heat at saturation is the same. The higher the heat at saturation, the less dissolves. r²SCAN puts grey tin about 0.1 eV too low beside the metal, which raises a heat that is counted from it.", "With the Sn on Al, relaxing moves the nearest atoms: 1 Mn by 0.01 Å outwards; 10 Al by 0.08 Å outwards on average. The Sn ends 0.12 Å off the site, and as nearest neighbours has 1 Mn at 2.79 Å and 10 Al at 2.79 to 2.94 Å. By the cell's stress and the host's bulk modulus, each atom of Sn would swell the crystal by 9.8 Å³, or 61% of a mean atom's volume. For the fixed cell's strain, 0.02 eV has been taken off its energy there. For a large misfit, larger cells changed the heats by up to 0.2 eV in our three tests, and may change them by more. The Sn has next to no moment.", "On Mn the Sn would change the volume by +24.5 Å³, and has 12 Al at 2.87 Å.", "No site between the atoms was calculated. Each cell was relaxed again after the Sn had been pushed 0.3 Å off its place, so that no symmetry could hold it. That gained no more than 0.02 eV. A lower form may still have been missed. Zero-point motion and the entropy of vibrations are left out."]}, "run_times": {"this_property": ["Choice of a supercell: 2 s on 16 vCPUs (AMD EPYC).", "r²SCAN single point (26 atoms, 432 k-points, spin-polarised): 8 s on 16 vCPUs (AMD EPYC).", "r²SCAN single point, 4 runs (spin-polarised): from 10 s (26 atoms, 432 k-points) to 3.0 min (52 atoms, 6×6×6 k-mesh) on 16 vCPUs (AMD EPYC), summing to 4.1 min.", "r²SCAN relaxation in a fixed cell, 6 runs (52 atoms, 3×3×3 k-mesh, spin-polarised): from 15 s to 85 s (both of those: 5 steps) on 16 vCPUs (AMD EPYC), summing to 5.0 min.", "Together these used 2.5 vCPU-hours.", "Its runs, timed or not, include those on the perfect crystal, but not any shared ones behind its elements' energies and its competing phases."]}}